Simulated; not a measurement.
{"formula": "GaAl2CrS6", "space_group": "C2/c", "property": "electric field gradients and quadrupole couplings", "method": {"name": "r²SCAN", "program": "dft", "known_error": "In our tests on 74 crystals, none a known magnet or with a U, 83 quadrupole couplings lay typically 10% from the measured ones, but small ones can be far off, and in four salts with nearly degenerate d orbitals Fe's Mössbauer splittings were mostly 1.6 to 3 times too large."}, "notes": ["The gradients are for atoms at rest. Vzz is the tensor's principal value of largest size. A coupling is the size of eQVzz/h, for the isotope's tabulated quadrupole moment Q (Stone, IAEA, INDC(NDS)-0833, 2021). A site's number counts its element's sites in the structure's order.", "The gradients are those of the magnetic state, whose order, uneven filling of the orbitals or slight distortion can give a site a gradient or an asymmetry that the structure's symmetry forbids. Where it makes a site's atoms differ, the largest is given. An NQR line leaves out the hyperfine field of that order, which would split it.", "The remaining notes are on the crystal's structure and ground state.", "r²SCAN can choose the wrong magnetic order, or give one to a crystal that really has none."], "caution": "Some of these results are doubtful; see the notes after them.", "structure": {"cell": {"a": 11.689, "b": 10.721, "c": 6.199, "beta": 100.99}, "sites": [["Ga", "4e", 0, 0.2355, 0.25], ["Al", "8f", 0.1871, 0.0927, 0.7997], ["Cr", "4e", 0, 0.5885, 0.25], ["S", "8f", 0.1106, 0.4149, 0.1216], ["S", "8f", 0.1201, 0.2632, 0.6064], ["S", "8f", 0.1309, 0.0853, 0.124]], "relaxed_in": "r²SCAN", "starting_structure": "a calculated one from the Alexandria database"}, "values": {"sites": {"Ga": {"Vzz_1e21_V_per_m2": -5.15, "asymmetry": 0.04, "isotope": "69Ga", "quadrupole_coupling_size_MHz": 21.3, "highest_NQR_line_MHz": 10.6}, "Al": {"Vzz_1e21_V_per_m2": 1.03, "asymmetry": 0.85, "Vzz_axis": "at 61° to its shortest bond (to S)", "isotope": "27Al", "quadrupole_coupling_size_MHz": 3.65, "highest_NQR_line_MHz": 0.989}, "Cr": {"Vzz_1e21_V_per_m2": 0.6, "asymmetry": 0.59, "isotope": "53Cr", "quadrupole_coupling_size_MHz": 2.19, "highest_NQR_line_MHz": 1.16}, "S1": {"Vzz_1e21_V_per_m2": 3.25, "asymmetry": 0.18, "isotope": "33S", "quadrupole_coupling_size_MHz": 5.45, "highest_NQR_line_MHz": 2.74}, "S2": {"Vzz_1e21_V_per_m2": -10.4, "asymmetry": 0.28, "isotope": "33S", "quadrupole_coupling_size_MHz": 17.4, "highest_NQR_line_MHz": 8.83}, "S3": {"Vzz_1e21_V_per_m2": -11.9, "asymmetry": 0.16, "isotope": "33S", "quadrupole_coupling_size_MHz": 20.0, "highest_NQR_line_MHz": 10.1}}}, "ground_state": {"method": "r²SCAN", "program": "dft", "energy_above_hull_meV_per_atom": 82, "magnetic_order": "ferromagnetic", "kind_of_order_is_decided_in_this_method": false}, "notes_on_the_results": {"notes": ["By Löwdin's projections, Al's p orbital along the axis of Vzz holds 0.52 electrons, and the two across it 0.53 each on average. These counts move charge from anions to cations, so they compare only between sites with like neighbours, and to about 0.03 electron. In our tests an imbalance of under 0.2 electron followed the gradient poorly.", "Where the asymmetry is near 1, Vzz's sign and axis say little.", "The remaining notes are on the crystal's structure and ground state.", "The magnetic order is undecided, since the lowest states are too close to rank with confidence.", "Without a U, the gap in r²SCAN of a compound with moments on an open d shell can be several times too narrow."]}, "run_times": {"this_property": ["r²SCAN single point with electric field gradients (20 atoms, 128 k-points, spin-polarised): 31 s on 16 vCPUs (AMD EPYC).", "r²SCAN single point (20 atoms, 128 k-points, spin-polarised): 47 s on 16 vCPUs (AMD EPYC).", "Together these used 21 vCPU-minutes."]}}